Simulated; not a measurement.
{"formula": "K2NaPuCl6", "space_group": "P2_1/c", "property": "magnetic ground state among collinear orders", "method": {"name": "r²SCAN+U (U = 1 eV on Pu)", "program": "dft", "known_error": "Our tests don't give its error for the magnetic order of a compound of Np or Pu, and it can choose the wrong order, or give one to a crystal that really has none."}, "notes": ["The moments are spins alone, and a site's is that within a sphere whose radius is about 0.4 of its atom's shortest bond.", "The values with spin–orbit coupling rest on a further run, with no atom moved and the spins started along c. All the others leave it out. A small change in an actinide's spin doesn't show that the coupling matters little.", "The moments on plutonium are the spins alone, without the orbital moment, which opposes the spin and is usually as large or larger. The real moments on plutonium, and their order, may be quite different, or they may vanish. With five 5f electrons plutonium's real moment is about 1 μB at most, and with six it is zero, so a larger spin here doesn't mean a larger real moment.", "With spin–orbit coupling a gap in r²SCAN+U is usually too narrow, so it needn't be nearer the real one than the gap without."], "caution": "Some of these results are doubtful; see the notes after them.", "structure": {"cell": {"a": 7.256, "b": 7.712, "c": 12.617, "beta": 124.08}, "sites": [["K", "4e", 0.2205, 0.0757, 0.7474], ["Na", "2a", 0, 0, 0], ["Pu", "2d", 0.5, 0, 0.5], ["Cl", "4e", 0.1426, 0.1931, 0.4456], ["Cl", "4e", 0.2532, 0.702, 0.4427], ["Cl", "4e", 0.3639, 0.0363, 0.252]], "relaxed_in": "r²SCAN+U (U = 1 eV on Pu)", "starting_structure": "a calculated one from the Alexandria database"}, "values": {"magnetic_order": "ferromagnetic", "kind_of_order_is_decided_in_this_method": false, "net_moment_μB_per_formula_unit": 5.0, "magnetisation_T": 0.2, "site_moments_μB": {"Pu": 4.71}, "with_spin_orbit": {"sizes_of_spin_moments_μB": {"Pu": 4.54}, "net_spin_moment_μB_per_formula_unit": 4.85}, "without_it_on_the_same_k_points": {"sizes_of_spin_moments_μB": {"Pu": 4.71}, "net_spin_moment_μB_per_formula_unit": 5.0}, "list_of_orders": [{"order": "parallel spins", "energy_meV_per_magnetic_atom": 0}, {"order": "spins opposed in all of the Pu–Pu pairs at 7.26 Å and none at 7.39 Å", "energy_meV_per_magnetic_atom": 0.0}, {"order": "spins opposed in all of the Pu–Pu pairs at 7.26 Å and all at 7.39 Å", "energy_meV_per_magnetic_atom": 0.0}, {"order": "spins opposed in none of the Pu–Pu pairs at 7.26 Å and half at 7.39 Å", "energy_meV_per_magnetic_atom": 0.1}]}, "ground_state": {"method": "r²SCAN+U", "program": "dft", "energy_above_hull_meV_per_atom": 23}, "notes_on_the_results": {"notes": ["By their coarse meshes of k-points, the list's energies can be several meV off.", "The magnetic order is undecided, since the lowest states are too close to rank with confidence. One of them has opposed spins and no net moment, and the values are for another. The spins lie 7.3 Å or more apart and hardly couple, so they would be paramagnetic at all but the lowest temperatures.", "This is the lowest state found from six collinear starts. The list's distances and energies, per Pu, are from rougher runs with fewer k-points, on the structure relaxed from parallel spins. The list leaves out further states, from +0.1 up.", "The electrons with a U may settle in several states, and this is the lowest that a search found in this cell."]}}